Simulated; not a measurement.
{"formula": "La2Cu2Au3", "space_group": "Cmcm", "property": "optical response and colour of a metal", "method": {"name": "r²SCAN", "program": "dft", "known_error": "In our tests on 21 metals, its reflectance near 633 nm missed the measured one by 4 percentage points in the median, but by 19 to 28 in copper, TiN and AuAl₂, and in an earlier test by 38 in VN."}, "notes": ["The spectrum is that of independent particles, without local fields or spin–orbit coupling. The free electrons' damping isn't calculated, but taken as 0.1 eV. The transitions between bands are smeared by 0.1 eV, and their lifetimes, which would smooth peaks and dips, are left out.", "A reflectance is a flat surface's at normal incidence, and the colour is that of its mirror reflection in daylight. They and ε are means over polarisations. The film is free-standing and has that mean ε, and the sunlight is AM1.5G. The sphere is far smaller than the wavelength, and a value for a range is a mean over photon energy.", "r²SCAN puts the filled d bands of Cu and Au too high, so any transitions from them begin too low, in a true metal by some tenths of an eV. r²SCAN misplaces the f levels of La, so the transitions from or to them are unreliable.", "The lowest plasmon is taken as the first energy at which ε₁ rises through zero with an ε₂ under 2, or under 5 if that zero is sharp. The strongest peak of energy loss can lie far higher. Over 8 eV ε₁ often grazes zero, so the plasmon can be many eV wide, and another zero could have counted. Its energy hasn't been tested against measurement."], "structure": {"cell": {"a": 4.199, "b": 19.538, "c": 7.434}, "sites": [["La", "4c", 0, 0.062, 0.25], ["La", "4c", 0, 0.8354, 0.25], ["Cu", "8f", 0, 0.3056, 0.5537], ["Au", "4c", 0, 0.2203, 0.25], ["Au", "8f", 0, 0.4336, 0.0601]], "relaxed_in": "r²SCAN", "starting_structure": "a calculated one from the Alexandria database"}, "values": {"unscreened_plasma_energy_of_free_electrons_eV": 3.45, "least_unscreened_plasma_energy_over_polarisations_eV": 2.97, "polarisation_of_plasmon_and_onset": "along a", "lowest_plasmon_eV": 10.53, "interband_onset_eV": null, "reflectance_percent": {"450 nm": 46, "550 nm": 53, "633 nm": 59, "650 nm": 59}, "permittivity_at_633_nm": {"ε1": -6.3, "ε2": 14}, "interband_ε2": {"0.5 eV": 79, "0.75 eV": 57, "1 eV": 41, "1.25 eV": 29, "1.5 eV": 21, "2 eV": 13, "3 eV": 9.5, "5 eV": 6.8}, "plasmonic_quality_−ε1/ε2_at_633_nm": 0.45, "colour_CIELAB": {"L*": 78, "a*": 2, "b*": 8, "C*": 8}, "sunlight_absorbed_by_an_opaque_piece_percent": 39, "daylight_through_a_10_nm_film_percent": 35, "width_of_hyperbolic_range_eV": 0.0, "absorption_of_a_small_sphere_in_water_um2_per_um3": {"400 to 700 nm": 23, "700 to 1350 nm": 5.4}, "mean_interband_ε2_from_800_to_2500_nm": 44}, "ground_state": {"method": "r²SCAN", "program": "dft", "energy_above_hull_meV_per_atom": 43, "magnetic_order": "none"}, "notes_on_the_results": {"notes": ["The free electrons' plasma energy is 3.45 eV (3.8 along a, 3.0 along b and 3.6 along c). The plasmon is given for light polarised along a, where the crystal conducts best. That polarisation's ε₁ first rises through zero at 4.06 eV, but with an ε₂ of 4.9 that is too damped to count as a plasmon. With such a loss a zero counts only if its width is under a fifth of its energy, and this one's width is 1.84 eV. The lowest zero that is sharp, or has little loss, is the plasmon at 10.53 eV.", "Up to 8 eV, the mean ε₂ of the transitions between bands has a local peak of 7.0 at 5.3 eV. For light polarised along a, the ε₂ of the transitions between bands is already over 1 at 0.3 eV, the lowest energy that is looked at, so no onset is given. A clear window, in which it stays under 1 just above the plasmon, is looked for only where the plasmon lies under 5 eV.", "At 633 nm, depending on the polarisation, it reflects 60% along a, 61% along b and 54% along c, a contrast of 7 points.", "Between 0.5 and 5 eV, a small sphere of it in water absorbs with its most prominent peak at 3.96 eV, where its cross-section for each volume is 62 μm² per μm³ and ε is −1.5 + 4.9i for the polarisation that absorbs most. The sphere's plasmon needs ε₁ near −3.5 and a small ε₂.", "From 4.07 eV to 5.54 eV, ε₁ is negative for one polarisation and positive for another, and that is the widest of several such stretches. But to count as hyperbolic it has to be larger in size than ε₂ in both, and no such range is 0.05 eV wide. Within that stretch it comes nearest at 4.34 eV, where ε is 1.6 + 4.8i along a, 1.3 + 4.8i along b and −2.2 + 6.4i along c."]}, "run_times": {"this_property": ["r²SCAN single point with independent-particle optics (14 atoms, 240 k-points, 120-point k-mesh for the optics, 255 bands, k·p interpolation between the k-points): 62 s on 16 vCPUs (AMD EPYC)."]}}